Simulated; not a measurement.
{"formula": "La2GaN3", "space_group": "C2/c", "property": "point defect", "of": {"defect": "La on Ga's site"}, "method": {"name": "DD-RSH-CAM supercell at one k-point, with the atoms held where r²SCAN left them after a search in PBEsol, and corrected for its size", "program": "VASP 6.6.1, with our DFT code for the band gap and the permittivities, and pydefect 0.10.1 for the correction"}, "notes": ["Charges from +2 to −2 were calculated, in a supercell of 72 atoms whose images lie 10.2 Å apart. There, at one mean-value k-point, away from Γ, VASP relaxed 17 defect structures with PBEsol, and then, with r²SCAN, the best at each charge that the defect held. A relaxation stops, often at its first step in the second functional, once it is predicted to gain under 4 meV more in the first or 8 meV in the second, and that gain is counted. One that runs out of steps may have up to 50 meV left. The size correction (after Kumagai and Oba) uses a static permittivity of 35 to 42 by axis.", "VASP then ran DD-RSH-CAM on six of the defect's structures and on the perfect cell, with the atoms held. Those are the states that were stable in r²SCAN or might become so, with any other spin that lay lowest in PBEsol but that neither of the two could hold, and the hybrid hasn't tested any other charge. The valence-band top is the perfect cell's highest level, moved by r²SCAN's step from its k-point to the true top, and the gap of 2.7 eV is DD-RSH-CAM's by our DFT code. DD-RSH-CAM's share of exact exchange falls from 100% at short range to 13% at long range, which is the inverse of the crystal's electronic permittivity, and is half way between at 0.3 Å.", "Where La has a partly filled d or f shell, its levels are less sure, since its structures and spins come from semilocal functionals, and a hybrid too can misplace such a shell. Much of the conduction-band bottom lies on La, whose 4f levels r²SCAN misplaces, so the defect's levels are less sure than usual.", "An electron that might trap itself beside it wasn't sought. Only the nearest neighbours are listed, so longer bonds may be left out.", "The remaining notes are on the crystal's structure and ground state.", "The gap in r²SCAN is typically 20 to 30% too narrow, by our tests."], "structure": {"cell": {"a": 5.714, "b": 10.932, "c": 11.993, "beta": 93.48}, "sites": [["La", "8f", 0.2391, 0.1053, 0.4252], ["La", "8f", 0.2395, 0.2068, 0.8491], ["Ga", "8f", 0.2308, 0.4985, 0.3372], ["N", "4e", 0, 0.5982, 0.25], ["N", "4e", 0, 0.9926, 0.25], ["N", "8f", 0.1741, 0.3229, 0.3703], ["N", "8f", 0.2176, 0.1005, 0.0286]], "relaxed_in": "r²SCAN", "starting_structure": "a calculated one from the Materials Project"}, "values": {"host_band_gap_eV": 2.72, "stable_charges": [1, 0], "transition_levels": [{"charges": "+1/0", "above_valence_band_eV": 0.76, "below_conduction_band_eV": 1.95}]}, "ground_state": {"method": "r²SCAN", "program": "our DFT code", "energy_above_hull_meV_per_atom": 0, "magnetic_order": "none"}, "notes_on_the_results": {"notes": ["As the Fermi level rises through the gap, the defect's charge goes from +1 to 0. (+1/0) lies 0.76 eV above the valence-band top and 1.95 eV below the conduction-band bottom. No negative state was found to be stable in the gap (though the crossing (0/−2) lies only 0.01 eV inside the conduction band).", "Counting from the valence-band top, the study from r²SCAN's energies, in HSE06's gap of 2.6 eV, has (+2/+1) at 0.29 eV; (+1/0) at 0.78 eV; (0/−2) at 2.56 eV. That puts (+2/+1) 2.34 eV, (+1/0) 1.85 eV and (0/−2) 0.07 eV below HSE06's conduction-band bottom.", "At a charge of 0, it has 4 N at 2.21 to 2.30 Å, where Ga had 4 N at 1.91 to 1.99 Å. At a charge of +1, with one unpaired electron and 50% of the atoms' spin on one N, it has 4 N at 2.23 to 2.27 Å, where Ga had 4 N at 1.91 to 1.99 Å, and lies 0.3 Å off the site."], "on_the_method": {"known_error": "This sort of defect wasn't checked systematically, but donors' levels deeper than 0.1 eV were 0.4 eV from measured ones on average, and anion vacancies' 0.2 eV."}}, "run_times": {"this_property": ["Our DFT code, r²SCAN DFPT permittivity and Born charges with their ground state (24 atoms, 48 k-points, further k-points of its own for the field's response): 40 s on 16 vCPUs (AMD EPYC).", "Our DFT code, RPA@r²SCAN dielectric matrix at one q-point with its ground state (24 atoms, 3 k-points, 1,560 empty bands, 150 eV screening cutoff): 63 s on 16 vCPUs (AMD EPYC).", "Our DFT code, DD-RSH-CAM single point (24 atoms, 30 k-points): 2.9 min on 16 vCPUs (AMD EPYC).", "Our DFT code, DD-RSH-CAM's screened stand-in single point with band energies (24 atoms, 30 k-points, bands at 3 k-points): 5.6 min on 16 vCPUs (AMD EPYC).", "Our DFT code, r²SCAN single point (24 atoms, 30 k-points): 16 s on 4 vCPUs (AMD EPYC).", "Our DFT code, HSE06 single point with band energies (24 atoms, 30 k-points, bands at 3 k-points): 4.5 min on 16 vCPUs (AMD EPYC).", "Our DFT code, r²SCAN single point with band energies (24 atoms, 75 k-points, bands at 4 k-points): 12 s on 16 vCPUs (AMD EPYC).", "Our DFT code, r²SCAN DFPT Γ-point phonons, permittivity and Born charges with their ground state (24 atoms, 48 k-points, further k-points of its own for the field's response): 1.7 min on 16 vCPUs (AMD EPYC).", "pydefect, finite-size charge corrections, 29 runs: 2 to 7 s each on 4 vCPUs, summing to 82 s.", "Its runs, timed or not, include those on the perfect crystal, and the semilocal search for the defect's structures."]}}